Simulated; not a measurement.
{"formula": "CdSiAsP", "space_group": "Cc", "property": "point defect", "of": {"defect": "Nb on Si's site"}, "method": {"name": "DD-RSH-CAM supercell at one k-point, with the atoms held where r²SCAN left them after a search in PBEsol, and corrected for its size", "program": "VASP 6.6.1, with our DFT code for the band gap and the permittivities, and pydefect 0.10.1 for the correction", "known_error": "Seventeen donors' levels were 0.19 eV from measured ones on average, but the six deeper than 0.1 eV were 0.4 off and the worst 1.7."}, "notes": ["Charges from +1 to −3 were calculated, in a supercell of 48 atoms whose images lie 10.6 Å apart. There, at one mean-value k-point, away from Γ, VASP relaxed 18 defect structures with PBEsol, and then, with r²SCAN, the best at each charge that the defect held. A relaxation stops, often at its first step in the second functional, once it is predicted to gain under 4 meV more in the first or 8 meV in the second, and that gain is counted. One that runs out of steps may have up to 50 meV left. The size correction (after Kumagai and Oba) uses a static permittivity of 12.5 to 13.2 by axis.", "VASP then ran DD-RSH-CAM on four of the defect's structures and on the perfect cell, with the atoms held. Those are the states that were stable in r²SCAN or might become so, with any other spin that lay lowest in PBEsol but that neither of the two could hold, and the hybrid hasn't tested any other charge. The valence-band top is the perfect cell's highest level, moved by r²SCAN's step from its k-point to the true top, and the gap of 1.8 eV is DD-RSH-CAM's by our DFT code. DD-RSH-CAM's share of exact exchange falls from 100% at short range to 10% at long range, which is the inverse of the crystal's electronic permittivity, and is half way between at 0.4 Å.", "Where Nb has a partly filled d or f shell, its levels are less sure, since its structures and spins come from semilocal functionals, and a hybrid too can misplace such a shell.", "Each charge's spin was chosen at a k-point that splits degenerate levels, and in PBEsol unless another came close there, so a higher one may be the true one. Only the nearest neighbours are listed, so longer bonds may be left out.", "The remaining notes are on the crystal's structure and ground state.", "The gap in r²SCAN is typically 20 to 30% too narrow, by our tests."], "structure": {"cell": {"a": 8.217, "b": 8.213, "c": 6.694, "beta": 127.05}, "sites": [["Cd", "4a", 0, 0.1332, 0], ["Si", "4a", 0.0128, 0.38, 0.5], ["As", "4a", 0.1545, 0.1443, 0.7493], ["P", "4a", 0.1121, 0.3991, 0.251]], "relaxed_in": "r²SCAN", "starting_structure": "a calculated one from the Open Quantum Materials Database"}, "values": {"host_band_gap_eV": 1.84, "stable_charges": [1, 0, -1], "transition_levels": [{"charges": "+1/0", "above_valence_band_eV": 0.48, "below_conduction_band_eV": 1.35}, {"charges": "0/-1", "above_valence_band_eV": 1.29, "below_conduction_band_eV": 0.55}]}, "ground_state": {"method": "r²SCAN", "program": "our DFT code", "energy_above_hull_meV_per_atom": 3, "magnetic_order": "none"}, "notes_on_the_results": {"notes": ["As the Fermi level rises through the gap, the defect's charge goes from +1 to 0, then −1. (+1/0) lies 0.48 eV above the valence-band top and 1.35 eV below the conduction-band bottom. (0/−1) lies 1.29 eV above the valence-band top and 0.55 eV below the conduction-band bottom.", "Counting from the valence-band top, the study from r²SCAN's energies, in HSE06's gap of 1.8 eV, has (+1/0) at 0.59 eV; (0/−1) at 1.33 eV. That puts (+1/0) 1.23 eV and (0/−1) 0.49 eV below HSE06's conduction-band bottom.", "At a charge of +1, it has 2 P at 2.41 Å and 2 As at 2.47 Å, where Si had 2 P at 2.26 Å and 2 As at 2.36 Å. At a charge of 0, with one unpaired electron and 83% of the atoms' spin on one Nb, it has 2 P at 2.42 Å and 2 As at 2.50 Å, where Si had 2 P at 2.26 Å and 2 As at 2.36 Å. At a charge of −1, with two unpaired electrons and 85% of the atoms' spin on one Nb, it has 2 P at 2.44 Å and 2 As at 2.53 Å, where Si had 2 P at 2.26 Å and 2 As at 2.36 Å."]}, "run_times": {"this_property": ["Our DFT code, r²SCAN DFPT permittivity and Born charges with their ground state (8 atoms, 128 k-points, further k-points of its own for the field's response): 58 s on 16 vCPUs (AMD EPYC).", "Our DFT code, RPA@r²SCAN dielectric matrix at one q-point with its ground state (8 atoms, 4 k-points, 752 empty bands, 150 eV screening cutoff): 20 s on 16 vCPUs (AMD EPYC).", "Our DFT code, DD-RSH-CAM single point (8 atoms, 80 k-points): 1.7 min on 16 vCPUs (AMD EPYC).", "Our DFT code, DD-RSH-CAM's screened stand-in single point with band energies (8 atoms, 80 k-points, bands at 4 k-points): 1.7 min on 16 vCPUs (AMD EPYC).", "Our DFT code, r²SCAN single point (8 atoms, 60 k-points): 10 s on 4 vCPUs (AMD EPYC).", "Our DFT code, HSE06 single point with band energies (8 atoms, 80 k-points, bands at 4 k-points): 86 s on 16 vCPUs (AMD EPYC).", "Our DFT code, r²SCAN single point with band energies (8 atoms, 5×5×5 k-mesh, bands at 4 k-points): 13 s on 4 vCPUs (AMD EPYC).", "Our DFT code, r²SCAN DFPT Γ-point phonons, permittivity and Born charges with their ground state (8 atoms, 128 k-points, further k-points of its own for the field's response): 90 s on 16 vCPUs (AMD EPYC).", "pydefect, finite-size charge corrections, 23 runs: 2 to 3 s each on 4 vCPUs (AMD EPYC), summing to 50 s.", "Its runs, timed or not, include those on the perfect crystal, and the semilocal search for the defect's structures."]}}